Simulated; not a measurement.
{"formula": "Mg15Co", "space_group": "P-6m2", "property": "electric field gradients and quadrupole couplings", "method": {"name": "r²SCAN", "program": "dft", "known_error": "In our tests on 74 crystals, none a known magnet or with a U, 83 quadrupole couplings lay typically 10% from the measured ones, but small ones can be far off, and in four salts with nearly degenerate d orbitals Fe's Mössbauer splittings were mostly 1.6 to 3 times too large."}, "notes": ["The gradients are those of the magnetic state, whose order, uneven filling of the orbitals or slight distortion can give a site a gradient or an asymmetry that the structure's symmetry forbids.", "The remaining notes are on the crystal's structure and ground state.", "r²SCAN puts the magnetic metals Cr, Fe and Co too low in energy beside many of their compounds, so one that has been made can seem unstable, most of all where that element is among its competing phases.", "r²SCAN can give a metal moments that are too large, or that the real one lacks, and can choose the wrong order."], "caution": "Some of these results are doubtful; see the notes after them.", "values": {"sites": null}, "structure": {"cell": {"a": 6.28, "c": 10.074}, "sites": [["Mg", "1a", 0, 0, 0], ["Mg", "2h", "1/3", "2/3", 0.2467], ["Mg", "3j", 0.5018, 0.4982, 0], ["Mg", "3k", 0.4978, 0.5022, 0.5], ["Mg", "6n", 0.8377, 0.1623, 0.2618], ["Co", "1b", 0, 0, 0.5]], "relaxed_in": "r²SCAN", "starting_structure": "a calculated one from the Alexandria database"}, "ground_state": {"method": "r²SCAN", "program": "dft", "energy_above_hull_meV_per_atom": 64, "magnetic_order": "ferromagnetic", "kind_of_order_is_decided_in_this_method": false}, "notes_on_the_results": {"notes": ["The gradients are for atoms at rest. Vzz is the tensor's principal value of largest size, in 10²¹ V/m², and η its asymmetry. C_Q is the size of eQVzz/h, for ⁵⁹Co, which has spin 7/2 and Q = +420 mb (Stone, IAEA, INDC(NDS)-0833, 2021). A site's number counts its element's sites in the structure's order. None is given as a value, since a gradient at Co didn't settle.", "The gradient at Co didn't settle, since its Vzz of about +0.36 changes by 0.24 on a coarser mesh of k-points.", "Vzz at other sites: Mg1 +0.06, Mg2 −0.02, Mg3 −0.06, Mg4 −0.48 to −0.44, Mg5 −0.30. Vzz at Mg1 and Mg3 is unsure, since it changes much with the k-points.", "At another element's site that isn't called unsure, a coarser mesh of k-points may change the gradient by up to a quarter, or by 0.04 × 10²¹ V/m² where it is small.", "The remaining notes are on the crystal's structure and ground state.", "A distortion to a lower symmetry strains the crystal by up to 0.5% and shifts atoms by up to 0.03 Å, which is averaged out in the structure that is given."]}, "run_times": {"this_property": ["r²SCAN single point with electric field gradients, 2 runs (32 atoms, spin-polarised): 3.4 min (90 k-points) and 5.4 min (160 k-points) on 16 vCPUs."]}}